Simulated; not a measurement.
{"formula": "Ti4AgN2", "space_group": "Cmcm", "property": "electric field gradients and quadrupole couplings", "method": {"name": "r²SCAN", "program": "dft", "known_error": "In our tests on 74 crystals, 83 quadrupole couplings of various elements lay typically 10% from the measured ones, and within 25% four times in five, though small ones can be far off."}, "notes": ["The gradients are for atoms at rest. Vzz is the tensor's principal value of largest size. A coupling is the size of eQVzz/h, for the isotope's tabulated quadrupole moment Q (Stone, IAEA, INDC(NDS)-0833, 2021). A site's number counts its element's sites in the structure's order."], "caution": "Some of these results are doubtful; see the notes after them.", "values": {"sites": {"Ti1": {"Vzz_1e21_V_per_m2": 3.21, "asymmetry": 0.12, "isotope": "49Ti", "quadrupole_coupling_size_MHz": 19.2, "highest_NQR_line_MHz": 4.11}, "Ti2": {"Vzz_1e21_V_per_m2": 2.56, "asymmetry": 0.27, "isotope": "49Ti", "quadrupole_coupling_size_MHz": 15.3, "highest_NQR_line_MHz": 3.25}, "Ti3": {"Vzz_1e21_V_per_m2": 1.4, "asymmetry": 0.07, "isotope": "49Ti", "quadrupole_coupling_size_MHz": 8.34, "highest_NQR_line_MHz": 1.79}, "Ag": {"Vzz_1e21_V_per_m2": 7.44, "asymmetry": 0.77}, "N": {"Vzz_1e21_V_per_m2": 0.05, "asymmetry": 0.52, "Vzz_axis": "at 50° to its shortest bond (to Ti)", "isotope": "14N", "quadrupole_coupling_size_MHz": 0.026, "highest_NQR_line_MHz": 0.023}}}, "structure": {"cell": {"a": 3.079, "b": 10.557, "c": 10.998}, "sites": [["Ti", "4a", 0, 0, 0], ["Ti", "4c", 0, 0.4099, 0.25], ["Ti", "8f", 0, 0.2538, 0.6006], ["Ag", "4c", 0, 0.1115, 0.25], ["N", "8f", 0, 0.3675, 0.0597]], "relaxed_in": "r²SCAN", "starting_structure": "a guess, made by putting other elements into a known structure and scaling its cell"}, "ground_state": {"method": "r²SCAN", "program": "dft", "energy_above_hull_meV_per_atom": 113, "magnetic_order": "none"}, "notes_on_the_results": {"notes": ["By Löwdin's projections, N's p orbital along the axis of Vzz holds 1.43 electrons, and the two across it 1.43 each on average. These counts move charge from anions to cations, so they compare only between sites with like neighbours, and to about 0.03 electron. In our tests an imbalance of under 0.2 electron followed the gradient poorly.", "At Ti1, Ti2, Ti3 and Ag, a coarser mesh of k-points may change the gradient by up to a quarter, or by 0.04 × 10²¹ V/m² where it is small."]}, "run_times": {"this_property": ["r²SCAN single point with electric field gradients, 2 runs (14 atoms): 15 s (576 k-points) and 24 s (1,176 k-points) on 16 vCPUs (AMD EPYC).", "r²SCAN single point (14 atoms, 576 k-points): 17 s on 16 vCPUs (AMD EPYC).", "Together these used 15 vCPU-minutes."]}}